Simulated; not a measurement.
{"formula": "HgGeS", "space_group": "P3m1", "property": "effective masses", "method": {"name": "r²SCAN+rVV10 without spin–orbit coupling or phonons, as the bare bands' conductivity masses, averaged over each edge's carriers at 300 K", "program": "The DFT code and BoltzTraP2 26.3.1", "known_error": "In our tests against HSE06 with spin–orbit coupling, r²SCAN's mean masses were 8% off for the electrons of 12 semiconductors and 13% off for the holes of nine, which were mostly too light."}, "notes": ["A carrier's mass is the harmonic mean over directions.", "The distance to the next band is the least at one k-point, among the states within 0.1 eV of the edge.", "Spin–orbit coupling on its heavy atoms can change the masses markedly.", "Coordinates of k are in the reciprocal axes of the conventional cell.", "The remaining notes are on the crystal's structure and ground state.", "Without spin–orbit coupling, a narrow gap in r²SCAN+rVV10 of a compound of Sb, Te, Hg or Tl can be too wide as well as too narrow."], "caution": "Some of these results are doubtful; see the notes after them.", "values": {"electron_mass_mₑ": 0.19, "electron_masses_by_direction_mₑ": {"in the ab plane": 0.16, "along c": 0.33}, "electron_density_of_states_mass_mₑ": 0.63, "effective_density_of_conduction_states_at_300_K_per_cm3": 1.3e+19, "conduction_bottom_at": "M", "distance_to_the_next_conduction_band_eV": 1.49, "hole_mass_mₑ": 0.42, "hole_masses_by_direction_mₑ": {"in the ab plane": 4.4, "along c": 0.15}, "hole_density_of_states_mass_mₑ": 2.9, "effective_density_of_valence_states_at_300_K_per_cm3": 1.2e+20, "valence_top_at": "near k = (0.05, 0.05, 0)", "distance_to_the_next_valence_band_eV": 1.42}, "structure": {"cell": {"a": 3.438, "c": 7.331}, "sites": [["Hg", "1a", 0, 0, 0], ["Ge", "1b", "1/3", "2/3", 0.3986], ["S", "1c", "2/3", "1/3", 0.5833]], "relaxed_in": "r²SCAN+rVV10", "starting_structure": "a calculated one from the Alexandria database"}, "ground_state": {"method": "r²SCAN+rVV10", "program": "dft", "energy_above_hull_meV_per_atom": 83, "magnetic_order": "none"}, "notes_on_the_results": {"notes": ["HSE06 puts the valence top at K, so the holes' masses may differ from these."]}, "run_times": {"this_property": ["r²SCAN+rVV10 single point with band energies, 6 runs (3 atoms, 405 k-points): from 5 s (bands at 1 k-point) to 13 s (bands at 320 k-points) on 4 vCPUs (AMD EPYC), summing to 59 s.", "BoltzTraP2, band interpolation and Boltzmann transport (3 atoms, 2 bands, 612 irreducible k-points): 9 s on 4 vCPUs (AMD EPYC).", "Together these used 4.5 vCPU-minutes."]}}